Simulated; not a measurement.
{"formula": "CePt4In", "space_group": "F-43m", "property": "electric field gradients and quadrupole couplings", "method": {"name": "r²SCAN", "program": "dft", "known_error": "These runs use's own PAW data, which differ from the ground state's."}, "notes": ["The gradients are for atoms at rest. Vzz is the tensor's principal value of largest size.", "Spin–orbit coupling is left out, which can move the gradients at and beside Ce, Pt and In. In our tests it moved some heavy elements' by next to nothing, and Bi's in Bi₂Se₃ by over half.", "We haven't compared a gradient at Pt with measurement, so the known error doesn't cover it.", "The remaining notes are on the crystal's structure and ground state.", "r²SCAN leaves the 4f electron of trivalent Ce at the Fermi level, which can make an insulator a metal. A partly filled 4f shell has several states in r²SCAN, and a calculation can end in one that is up to 0.1 eV per atom above the lowest."], "caution": "The crystal's structure or ground state is in some doubt; see the notes after the results.", "values": {"sites": {"Ce": {"Vzz_1e21_V_per_m2": 0.0}, "Pt": {"Vzz_1e21_V_per_m2": -26.7, "asymmetry": 0.0, "Vzz_axis": "along ⟨111⟩"}, "In": {"Vzz_1e21_V_per_m2": 0.0}}}, "structure": {"cell": {"a": 7.621}, "sites": [["Ce", "4a", 0, 0, 0], ["Pt", "16e", 0.6244, 0.6244, 0.6244], ["In", "4c", 0.25, 0.25, 0.25]], "relaxed_in": "r²SCAN", "starting_structure": "a calculated one from the Materials Project"}, "ground_state": {"method": "r²SCAN", "program": "dft", "energy_above_hull_meV_per_atom": 7, "magnetic_order": "none", "kind_of_order_is_decided_in_this_method": false}, "notes_on_the_results": {"notes": ["Among the atoms of Pt, Vzz lies along 4 different directions.", "By Löwdin's projections in the DFT code, Pt's d orbitals hold 8.94 electrons, and dxy + dx²−y² − (dxz + dyz)/2 − dz² is +0.10, with z along the axis of Vzz. These counts move charge from anions to cations, so they compare only between sites with like neighbours, and to about 0.03 electron. A positive imbalance makes Vzz more positive, but uneven p orbitals, which aren't counted, often outweigh it.", "The gradient at Pt is what is left of large parts that cancel.", "The remaining notes are on the crystal's structure and ground state.", "A rougher run with a net moment of 1 μB held in the primitive cell lay 13.4 meV per atom lower, so a state with moments probably lies lower."]}, "run_times": {"this_property": ["r²SCAN single point with electric field gradients (6 atoms, 15×15×15 k-mesh): 30 s on 4 vCPUs (Intel Xeon).", "r²SCAN single point with electric field gradients on a coarser k-mesh as a check (6 atoms, 12×12×12 k-mesh): 33 s on 4 vCPUs (Intel Xeon).", "r²SCAN single point (6 atoms, 9×9×9 k-mesh): 32 s on 4 vCPUs (AMD EPYC).", "Together these used 6.3 vCPU-minutes."]}}